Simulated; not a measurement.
{"formula": "Na2PaUO6", "space_group": "P2_1/c", "property": "relaxed structure and formation energy", "method": {"name": "r²SCAN", "program": "dft", "known_error": "On compounds of Pa to Cm in our tests, with or without rVV10, it missed over 50 measured formation enthalpies by 0.07 to 0.08 eV per atom and 147 volumes by 2.2% on average. Its competing phases and elements may have used any of our builds. Put on one zero, their energies agreed within 0.13 meV per atom in nine of ten, but about one magnetic run in fifty ended in another state."}, "notes": ["A learned potential took the relaxation's first steps, and DFT finished it. No distortion of lower symmetry was looked for, except any that an order of spins or orbitals brings, so the crystal may be unstable against one.", "The values with spin–orbit coupling rest on a further run, with no atom moved and the spins started along c. All the others leave it out. With Pa to Cm we haven't tested the coupling's effect on the formation energy against measurement, and it can differ much between functionals and between programs.", "The hull is built from a list of measured and predicted phases of these elements, in the same method. Most of those were relaxed by a learned potential and then loosely by DFT, which in a few left the potential's cell as it was.", "In our tests the cohesive energies of Th to Cm missed by up to 1 eV per atom.", "A label such as O1 counts that element's sites, in the structure's order.", "The formation energy is relative to bcc Na, tetragonal Pa, α-U and O₂ molecules.", "Our list of phases has no other structure of this formula, so none was compared.", "Few compounds of Pa have been made, so a missing competing phase is likelier than usual.", "A partly filled 5f shell has several states in r²SCAN, and a calculation can end in one that is up to 0.1 eV per atom above the lowest, with another gap and another ranking of the magnetic orders.", "The moments on uranium are the spins alone, without the orbital moment, which opposes the spin and is usually as large or larger. The real moments on uranium, and their order, may be quite different, or they may vanish.", "Protactinium and uranium have no stable isotopes, so this crystal is radioactive.", "With spin–orbit coupling a gap in r²SCAN is usually too narrow, so it needn't be nearer the real one than the gap without.", "r²SCAN can choose the wrong magnetic order, or give one to a crystal that really has none."], "caution": "Some of these results are doubtful; see the notes after them.", "values": {"formation_energy_eV_per_atom": -3.224, "energy_above_hull_meV_per_atom": 11, "cohesive_energy_eV_per_atom": 6.33, "band_gap_eV": 1.73, "gap_is_direct": true, "least_direct_gap_eV": 1.73, "density_g_per_cm3": 7.1, "volume_Å3_per_atom": 14.28, "magnetic_order": "ferromagnetic", "kind_of_order_is_decided_in_this_method": false, "net_moment_μB_per_formula_unit": 1.0, "formation_energy_with_spin_orbit_eV_per_atom": -3.25, "band_gap_with_spin_orbit_eV": 1.35, "dimensions_of_bonding": 3, "is_polar": false, "nearest_neighbours_Å": {"U–O": 2.15, "Pa–O": 2.18, "Na–O": 2.38}, "neighbours": {"Na": "8 O at 2.38 to 2.94 Å [2 more O at 3.47 Å]", "Pa": "6 O at 2.18 Å [PaO₆ octahedron]", "U": "6 O (4 at 2.15 and 2 at 2.16 Å) [UO₆ octahedron]", "O1": "1 U at 2.16 Å, 1 Pa at 2.18 Å and 2 Na at 2.38 and 2.61 Å", "O2": "1 U at 2.15 Å, 1 Pa at 2.18 Å and 3 Na (1 at 2.41, 1 at 2.86 and 1 at 2.94 Å)", "O3": "1 U at 2.15 Å, 1 Pa at 2.18 Å and 3 Na (1 at 2.41, 1 at 2.85 and 1 at 2.94 Å)"}, "shortest_distances_of_other_pairs_Å": {"Na–Pa": 3.45, "Na–U": 3.46}, "lowest_mixture_of_other_formulas": [{"formula": "NaPa3O8", "space_group": "C2/m", "share_of_atoms": 0.4, "formation_energy_eV_per_atom": -3.708, "structure_is_from": "our own calculations"}, {"formula": "NaUO3", "space_group": "Pnma", "share_of_atoms": 0.333, "formation_energy_eV_per_atom": -3.14, "structure_is_from": "the Materials Project"}, {"formula": "Na3UO4", "space_group": "Fmmm", "share_of_atoms": 0.267, "formation_energy_eV_per_atom": -2.644, "structure_is_by_analogy": true}], "energy_above_that_mixture_meV_per_atom": 11}, "structure": {"cell": {"a": 5.782, "b": 5.942, "c": 10.122, "beta": 124.77}, "sites": [["Na", "4e", 0.2564, 0.0358, 0.7497], ["Pa", "2a", 0, 0, 0], ["U", "2d", 0.5, 0, 0.5], ["O", "4e", 0.15, 0.038, 0.2515], ["O", "4e", 0.2497, 0.6969, 0.053], ["O", "4e", 0.36, 0.1995, 0.0536]], "relaxed_in": "r²SCAN", "before_relaxation": {"source": "a calculated one from the Alexandria database", "space_group": "P2_1/c", "cell": {"a": 5.844, "b": 5.989, "c": 10.22, "beta": 124.82}, "sites": [["Na", "4e", 0.2553, 0.0303, 0.7498], ["Pa", "2a", 0, 0, 0], ["U", "2d", 0.5, 0, 0.5], ["O", "4e", 0.1555, 0.0329, 0.2515], ["O", "4e", 0.2493, 0.6993, 0.0497], ["O", "4e", 0.3538, 0.2021, 0.0502]]}}, "notes_on_the_results": {"notes": ["The lowest orders that were compared lie within 1 meV per magnetic atom of each other, so in this method the crystal would order only below about 10 K, if at all, unless other pairs of spins couple more strongly.", "Through its 8 O, Na shares faces with 1 Pa and 1 U, edges with 4 Na, 2 Pa and 2 U, and corners with 6 Na, 1 Pa and 1 U. Through its 6 O, Pa shares faces with 2 Na, edges with 4 Na, and corners with 2 Na and 6 U. Through its 6 O, U shares faces with 2 Na, edges with 4 Na, and corners with 2 Na and 6 Pa.", "The magnetic order is undecided, since the lowest states are too close to rank with confidence.", "The band gap is direct, at Γ. Both edges of the gap belong to the majority spin. r²SCAN puts the filled 5f levels of uranium too high and the empty ones too low, so the real gap may be much wider than r²SCAN's, as it was by 1.5 to 2 eV in our tests of three dioxides."]}, "run_times": {"relaxation_and_ground_state": ["The learned potential PET-OMat, first guess at the structure, which DFT may not use (20 atoms): 10 s on 4 vCPUs (AMD EPYC).", "r²SCAN single point, 7 runs (20 atoms): from 14 s (24 k-points, light settings) to 34 s (24 k-points, spin-polarised, light settings) on 4 vCPUs (Intel Xeon), summing to 2.8 min.", "r²SCAN single point, 8 runs (spin-polarised): from 11 s (40 atoms, 12 k-points, light settings) to 31 s (20 atoms, 150 k-points) on 16 vCPUs, summing to 2.6 min.", "r²SCAN relaxation (20 atoms, 36 k-points, spin-polarised, 7 steps): 1.7 min on 16 vCPUs (Intel Xeon).", "r²SCAN single point with band energies, 3 runs (20 atoms, spin-polarised): from 10 s (24 k-points, bands at 13 k-points) to 41 s (150 k-points, bands at 96 k-points) on 16 vCPUs, summing to 87 s.", "r²SCAN+SOC single point with band energies, 2 runs (20 atoms, 24 k-points): 25 s (with a search for the band edges over many further k-points) and 26 s (bands at 13 k-points) on 16 vCPUs (Intel Xeon).", "Together these used 2.0 vCPU-hours."]}}